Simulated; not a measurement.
{"formula": "KYO2", "space_group": "R-3m", "property": "large polarons", "method": {"name": "r²SCAN, by Fröhlich's model and Feynman's solution of it, from the band masses, the Born charges and the vibrations at Γ", "program": "dft", "known_error": "In our tests on six simple semiconductors and halides, the electrons' coupling lay within 20% of the value that follows from measurements in five (listed by Devreese, arXiv:cond-mat/0004497) and was half of it in CuCl (whose measured phonon we took from memory), and holes, edges of d or f bands and compounds of Pb, Bi or Po weren't tested."}, "notes": ["Masses are in electron masses, at the polar phonons' energy from each band edge, and α is the Fröhlich coupling. The model leaves out short-range forces, which can trap a carrier whatever its α.", "Here k is in the reciprocal vectors of the cell that is given.", "The remaining notes are on the crystal's structure and ground state.", "The gap in r²SCAN is typically 20 to 30% too narrow, by our tests."], "structure": {"cell": {"a": 3.456, "c": 18.581}, "sites": [["K", "3a", 0, 0, 0], ["Y", "3b", 0, 0, 0.5], ["O", "6c", 0, 0, 0.2288]], "relaxed_in": "r²SCAN", "starting_structure": "a calculated one from the Materials Project"}, "values": {"electron_frohlich_coupling": 2.77, "electron_polaron_binding_meV": 183, "electron_polaron_mass_m_e": 1.3, "hole_frohlich_coupling": 4.4, "hole_polaron_binding_meV": 295, "hole_polaron_mass_m_e": 7.4, "mean_longitudinal_polar_phonon_meV": 64}, "ground_state": {"method": "r²SCAN", "program": "dft", "energy_above_hull_meV_per_atom": 0, "magnetic_order": "none"}, "notes_on_the_results": {"notes": ["ε∞ is 3.34 and ε₀ is 13.1, and 1/ε∞ − 1/ε₀, as a mean over directions, is 0.222. The longitudinal polar modes that screen most lie at about 66 meV.", "Electrons, at the zone-boundary point k = (0, 0.5, 1): the conductivity mass is 0.69, and α uses ⟨√m⟩² = 0.72. Summed over the polar modes, α is 2.77, and with a mean phonon of 64 meV the length √(ħ/2mω) is 9.1 Å. The polaron is bound by 183 meV, and its mass is 1.3.", "Holes, at Γ: the conductivity mass is 1.8, and α uses ⟨√m⟩² = 1.8, over 2 bands. Summed over the polar modes, α is 4.40, and with a mean phonon of 63 meV the length √(ħ/2mω) is 5.8 Å. The polaron is bound by 295 meV, and its mass is 7.4. With the band's anisotropy, the coupling is taken to add to the polaron's mass as α = 5.13 would in a round band. The bands' mixing, which is left out, would make the polaron heavier. By direction and band, the masses run from about 0.50 to 5.7 or more, so one mass stands for them only roughly. So heavy a carrier, with so short a length, may really be a small polaron, which this model doesn't describe. Another valley at a point near k = (0.28, 0, 0.96), 0.06 eV further from the gap, is left out."]}, "run_times": {"this_property": ["r²SCAN DFPT Γ-point phonons, permittivity and Born charges with their ground state (4 atoms, 196 k-points, further k-points of its own for the field's response): 14 s on 4 vCPUs (AMD EPYC).", "r²SCAN single point with band energies, 5 runs (4 atoms, 196 k-points): from 4 s (bands at 11 k-points) to 5 s (bands at 56 k-points) on 4 vCPUs (AMD EPYC), summing to 22 s.", "Together these used 2.4 vCPU-minutes."]}}